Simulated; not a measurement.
{"material": "amorphous SiO₂/largely crystalline HfO₂ with an oxide layer of 50% Be and 50% Ra", "family": "dipole layers between amorphous silica and largely crystalline hafnia", "design": {"dopant": "Ra", "codopant": "Be", "share": 50}, "added_cations_1e14_per_cm2": {"Be": 3.63, "Ra": 3.63}, "method": "Learned potentials made this structure. NEP89 quenched the two films, and PET-MAD relaxed them, and then, with every mass set to 25 u, melted the middle of the stack at 5000 K, held it at 3200 K for 4.5 ps, cooled it to 1400 K in 9 ps and then to 100 K, and relaxed it. r²SCAN at 500 eV (PAW, Γ point, dipole correction) then relaxed it for up to 12 steps, towards 0.12 eV/Å. Atoms tagged 0 stayed where the potentials put them, and those tagged 2 moved as one body. The undoped stacks' and crystalline oxides' values were calculated beforehand in the DFT code, with the same PAW files. A threshold shift is the vacuum step of a blank, which is the same stack with a layer of HfO₂, less this stack's.", "check_against_measurements": "This method missed its check: for six elements, differences between mean shifts were 0.32 V off, where 0.25 was allowed and predicting no change gives 0.44. That supports a large change's direction, and not its size. The other quantities are unchecked. No measured shift was compared for Be. No measured shift was compared for Ra.", "limits": "There is no silicon channel, gate metal or fixed charge, and the layer was put at the interface by hand. The potentials have no explicit long-range electrostatics. PET-MAD's energies favour large dipoles more than r²SCAN's do, so it probably exaggerates differences between layers. The slab's free faces can set its gap. The melt's height is fixed by an assumed volume for each oxide, which the added thickness mostly repeats.", "note": "This is one small glass. Its step scatters from glass to glass by 0.6 to 1.2 V, depending on the layer, so only the mean of many is a prediction. A state's shares are as the DFT code divides it among the atoms, and another division would give other shares.", "zero_of_the_shifts": "The blank only adds HfO₂ to HfO₂, which should shift nothing, yet its vacuum step lies 0.26 ± 0.05 V from that of the stack with no layer, for an unknown cause. So the zero of these shifts is unsure by about that much, and those from the blank were mostly more negative than the measured ones.", "threshold_shift_of_all_cells_V": {"mean": -0.628, "standard_error": 0.077, "cells": 128, "mean_from_the_stack_with_no_layer": -0.363}, "r2SCAN": {"vacuum_step_hafnia_less_silica_eV": -0.927, "slab_gap_eV": 4.197, "highest_filled_state_shares": {"O": 0.94, "Si": 0.02, "Hf": 0.0, "Be": 0.01, "Ra": 0.03}, "lowest_empty_state_shares": {"O": 0.53, "Si": 0.02, "Hf": 0.33, "Be": 0.02, "Ra": 0.1}, "threshold_shift_V": -0.775, "largest_force_left_eV_per_angstrom": 0.084, "dopants": {"Be": {"effective_coordination_number": 2.68, "oxygen_bond_angstrom": 1.514, "share_of_its_oxygens_on_Si": 0.92, "share_of_its_oxygens_on_Hf": 0.08}, "Ra": {"effective_coordination_number": 5.09, "oxygen_bond_angstrom": 2.782, "share_of_its_oxygens_on_Si": 0.63, "share_of_its_oxygens_on_Hf": 0.58}}, "Si_O_Si_bridges": 39, "oxygens_on_one_Si": 18, "O_O_bonds": 0}, "structure_from_the_learned_potentials": {"cell_angstrom": [10.5, 10.5, 29.0], "elements": "O O O O O Si Si Si Si O Si Si O O O O O O O O Si Si O O Si Si O O O O Si O O Si Si O O Si O O Si Si Si Si O Si O O O O O O Si Si O O O Si O O O O O Si O O O O O Si O O Hf O Hf Hf Hf Hf O O O O O O O O O O O Hf O O O O O O O O O O O O O O Hf Hf Hf O O O O O Hf Hf Hf O O O O O Hf Hf Hf Hf Hf Hf O Hf O Hf Hf O O O O O Hf Hf O O Hf O O O Be Ra Ra O O Be Be O O Ra O O Be Ra O O", "tags": "0110100111100100111001010110001111000011111110111000011100000000001110012211112111212112212221211212122112122121212112121221222211221111212221121111111111111111", "positions_angstrom": [[1.5, 6.109, 8.671], [0.21, 2.029, 11.625], [9.371, 0.64, 9.812], [9.453, 1.032, 5.344], [7.329, 8.822, 12.4], [4.208, 8.184, 6.349], [9.647, 2.476, 6.139], [8.752, 8.693, 11.7], [3.754, 1.142, 16.794], [3.213, 9.227, 10.094], [7.864, 5.131, 9.46], [3.072, 6.487, 8.538], [7.533, 4.379, 8.04], [9.596, 7.479, 12.243], [8.498, 3.562, 5.726], [2.8, 2.696, 7.663], [2.206, 1.705, 9.897], [2.26, 3.641, 11.742], [5.302, 7.428, 11.71], [9.347, 2.106, 7.702], [7.524, 4.675, 6.454], [1.322, 2.854, 10.704], [7.769, 8.031, 7.783], [5.909, 2.224, 11.265], [6.704, 9.218, 7.813], [9.881, 7.54, 9.171], [6.785, 3.676, 13.259], [3.265, 4.152, 5.579], [8.193, 6.123, 6.07], [9.105, 8.671, 5.543], [1.763, 8.845, 10.734], [9.804, 8.573, 17.938], [5.868, 0.952, 13.641], [0.861, 7.13, 15.073], [9.963, 10.041, 5.856], [0.976, 9.902, 5.336], [5.645, 8.907, 6.628], [2.952, 1.328, 8.528], [5.264, 10.17, 11.313], [1.136, 10.243, 11.186], [6.504, 3.701, 11.684], [5.348, 6.284, 10.584], [10.24, 0.567, 11.173], [5.18, 1.095, 12.186], [8.803, 8.453, 10.042], [2.338, 2.895, 6.107], [9.342, 10.185, 12.184], [3.859, 6.494, 9.962], [6.701, 6.267, 9.67], [3.351, 7.867, 7.702], [0.69, 3.065, 5.974], [9.98, 10.101, 7.478], [4.397, 5.188, 6.217], [4.607, 9.952, 9.767], [5.797, 9.052, 9.168], [5.356, 4.824, 11.31], [5.934, 4.643, 6.014], [2.359, 10.478, 5.951], [3.961, 5.355, 7.785], [3.424, 9.337, 5.529], [2.252, 0.192, 7.583], [2.692, 1.472, 5.356], [4.458, 0.77, 8.792], [8.807, 7.499, 6.676], [10.143, 7.243, 7.539], [4.354, 6.725, 5.602], [0.766, 8.188, 9.674], [9.401, 5.895, 9.476], [1.812, 7.906, 12.051], [9.003, 0.622, 8.259], [7.481, 0.161, 7.83], [0.53, 3.761, 9.684], [4.095, 4.992, 23.235], [5.245, 3.241, 23.66], [8.391, 8.522, 19.48], [5.74, 3.534, 18.188], [0.629, 6.885, 18.196], [0.563, 10.182, 18.224], [10.495, 3.251, 23.664], [1.714, 6.835, 20.002], [0.124, 6.336, 16.299], [1.76, 3.158, 19.997], [2.803, 3.249, 23.611], [4.549, 10.294, 16.446], [5.566, 4.993, 21.846], [7.072, 8.478, 17.945], [1.646, 5.116, 18.065], [5.565, 8.494, 21.844], [10.492, 10.25, 23.659], [5.489, 2.746, 14.572], [8.05, 10.248, 23.609], [8.092, 8.498, 21.652], [5.566, 1.496, 21.841], [4.255, 3.349, 19.72], [2.8, 10.246, 23.606], [6.939, 3.194, 19.93], [4.238, 6.693, 19.924], [2.844, 1.501, 21.651], [10.291, 0.7, 16.728], [2.843, 8.5, 21.647], [7.119, 5.143, 18.09], [5.242, 10.245, 23.656], [5.24, 6.743, 23.659], [4.534, 5.13, 17.942], [5.705, 10.121, 18.266], [1.431, 10.251, 22.133], [3.113, 1.63, 19.633], [8.094, 4.997, 21.654], [10.491, 6.747, 23.66], [4.597, 8.348, 18.103], [8.049, 6.751, 23.61], [1.841, 8.553, 17.997], [6.684, 3.245, 22.134], [8.244, 1.473, 19.467], [1.434, 3.251, 22.136], [9.519, 10.421, 19.569], [7.025, 6.832, 20.043], [8.095, 1.5, 21.653], [4.068, 3.655, 13.595], [8.052, 3.248, 23.611], [5.685, 6.743, 18.522], [4.093, 8.494, 23.232], [9.343, 8.498, 23.237], [8.373, 4.882, 19.591], [6.68, 6.745, 22.135], [9.346, 4.997, 23.238], [2.799, 6.75, 23.602], [4.098, 1.494, 23.235], [9.501, 6.528, 19.369], [3.001, 4.973, 19.531], [6.682, 10.246, 22.134], [0.315, 8.5, 21.847], [6.219, 3.23, 16.284], [9.309, 3.209, 18.942], [3.618, 2.062, 15.516], [4.253, 10.294, 19.688], [9.347, 1.5, 23.238], [3.16, 8.506, 19.573], [0.316, 1.504, 21.848], [2.844, 4.995, 21.649], [1.429, 6.749, 22.131], [0.76, 6.162, 13.745], [0.142, 8.575, 14.796], [0.315, 4.999, 21.845], [3.236, 2.866, 12.591], [2.344, 9.973, 14.305], [0.243, 3.37, 16.677], [4.696, 1.685, 18.035], [1.719, 10.342, 19.98], [0.495, 5.121, 9.179], [5.988, 8.75, 11.834], [2.336, 1.061, 17.664], [7.758, 4.075, 10.685], [8.494, 9.706, 15.494], [3.609, 1.364, 12.385], [2.446, 7.461, 15.212], [0.481, 7.188, 12.642], [3.395, 6.008, 13.217], [6.976, 10.162, 20.004], [7.264, 1.003, 17.838]]}, "structure_after_r2SCAN": {"cell_angstrom": [10.5, 10.5, 29.0], "elements": "O O O O O Si Si Si Si O Si Si O O O O O O O O Si Si O O Si Si O O O O Si O O Si Si O O Si O O Si Si Si Si O Si O O O O O O Si Si O O O Si O O O O O Si O O O O O Si O O Hf O Hf Hf Hf Hf O O O O O O O O O O O Hf O O O O O O O O O O O O O O Hf Hf Hf O O O O O Hf Hf Hf O O O O O Hf Hf Hf Hf Hf Hf O Hf O Hf Hf O O O O O Hf Hf O O Hf O O O Be Ra Ra O O Be Be O O Ra O O Be Ra O O", "tags": "0110100111100100111001010110001111000011111110111000011100000000001110012211112111212112212221211212122112122121212112121221222211221111212221121111111111111111", "positions_angstrom": [[1.5, 6.109, 8.671], [0.213, 2.021, 11.643], [9.34, 0.658, 9.812], [9.453, 1.032, 5.344], [7.438, 8.62, 12.351], [4.208, 8.184, 6.349], [9.647, 2.476, 6.139], [8.898, 8.648, 11.751], [4.575, 1.038, 17.102], [3.285, 9.275, 10.184], [7.904, 5.144, 9.451], [3.072, 6.487, 8.538], [7.533, 4.379, 8.04], [9.857, 7.568, 12.371], [8.498, 3.562, 5.726], [2.8, 2.696, 7.663], [2.258, 1.698, 9.924], [2.368, 3.508, 11.905], [5.317, 7.484, 11.638], [9.347, 2.106, 7.702], [7.524, 4.675, 6.454], [1.413, 2.813, 10.815], [7.769, 8.031, 7.783], [5.986, 2.274, 11.304], [6.704, 9.218, 7.813], [10.04, 7.487, 9.2], [6.889, 3.762, 13.269], [3.265, 4.152, 5.579], [8.193, 6.123, 6.07], [9.105, 8.671, 5.543], [1.842, 8.869, 10.845], [10.708, 8.55, 18.268], [6.071, 1.01, 13.671], [1.365, 7.08, 15.305], [9.963, 10.041, 5.856], [0.976, 9.902, 5.336], [5.645, 8.907, 6.628], [2.952, 1.328, 8.528], [5.444, 10.212, 11.31], [1.104, 10.252, 11.106], [6.58, 3.75, 11.7], [5.381, 6.306, 10.558], [10.225, 0.57, 11.171], [5.335, 1.11, 12.239], [8.964, 8.376, 10.082], [2.338, 2.895, 6.107], [9.323, 10.206, 12.183], [3.876, 6.468, 9.95], [6.734, 6.275, 9.64], [3.351, 7.867, 7.702], [0.69, 3.065, 5.974], [9.98, 10.101, 7.478], [4.397, 5.188, 6.217], [4.663, 9.99, 9.815], [5.81, 9.059, 9.168], [5.417, 4.854, 11.318], [5.934, 4.643, 6.014], [2.359, 10.478, 5.951], [3.961, 5.355, 7.785], [3.424, 9.337, 5.529], [2.252, 0.192, 7.583], [2.692, 1.472, 5.356], [4.458, 0.77, 8.792], [8.807, 7.499, 6.676], [10.143, 7.243, 7.539], [4.354, 6.725, 5.602], [0.926, 8.108, 9.756], [9.466, 5.85, 9.461], [1.988, 8.054, 12.225], [9.003, 0.622, 8.259], [7.481, 0.161, 7.83], [0.68, 3.79, 9.816], [5.064, 4.979, 23.554], [6.214, 3.228, 23.979], [9.31, 8.511, 19.777], [6.621, 3.484, 18.386], [1.535, 6.846, 18.464], [1.458, 10.159, 18.518], [11.464, 3.238, 23.983], [2.644, 6.826, 20.311], [0.872, 6.261, 16.632], [2.716, 3.155, 20.307], [3.772, 3.236, 23.93], [5.486, 10.272, 16.749], [6.535, 4.98, 22.165], [7.978, 8.512, 18.259], [2.621, 5.126, 18.351], [6.534, 8.481, 22.162], [11.461, 10.237, 23.978], [5.771, 2.766, 14.685], [9.019, 10.236, 23.928], [9.061, 8.485, 21.971], [6.535, 1.483, 22.16], [5.214, 3.331, 19.983], [3.77, 10.233, 23.925], [7.872, 3.204, 20.269], [5.175, 6.679, 20.248], [3.814, 1.488, 21.97], [11.271, 0.621, 16.952], [3.812, 8.487, 21.966], [8.003, 5.079, 18.362], [6.211, 10.232, 23.975], [6.209, 6.73, 23.977], [5.438, 5.132, 18.246], [6.595, 10.145, 18.625], [2.4, 10.238, 22.452], [4.032, 1.616, 19.946], [9.063, 4.984, 21.973], [11.46, 6.734, 23.979], [5.506, 8.357, 18.454], [9.018, 6.738, 23.928], [2.745, 8.518, 18.294], [7.653, 3.232, 22.453], [9.16, 1.538, 19.797], [2.403, 3.238, 22.454], [10.417, 10.458, 19.828], [7.958, 6.812, 20.336], [9.064, 1.487, 21.972], [4.16, 3.512, 13.84], [9.021, 3.235, 23.93], [6.59, 6.726, 18.838], [5.062, 8.481, 23.551], [10.312, 8.485, 23.556], [9.277, 4.848, 19.868], [7.649, 6.732, 22.454], [10.316, 4.984, 23.557], [3.768, 6.737, 23.921], [5.067, 1.482, 23.554], [10.427, 6.482, 19.664], [3.949, 4.964, 19.832], [7.651, 10.233, 22.453], [1.284, 8.487, 22.166], [6.607, 3.231, 16.395], [10.245, 3.202, 19.232], [4.141, 1.879, 15.825], [5.184, 10.299, 20.043], [10.316, 1.487, 23.557], [4.047, 8.494, 19.886], [1.286, 1.49, 22.166], [3.813, 4.982, 21.968], [2.398, 6.736, 22.45], [1.033, 6.217, 13.952], [0.649, 8.526, 15.053], [1.284, 4.986, 22.164], [3.377, 2.766, 12.75], [2.911, 9.885, 14.63], [1.452, 3.304, 16.902], [5.498, 1.671, 18.307], [2.642, 10.283, 20.316], [0.543, 5.096, 9.233], [6.123, 8.73, 11.76], [3.214, 0.937, 18.056], [7.822, 4.107, 10.686], [9.179, 9.784, 15.942], [3.754, 1.281, 12.472], [2.964, 7.367, 15.332], [0.706, 7.344, 12.937], [3.553, 5.931, 13.182], [7.912, 10.153, 20.314], [8.052, 1.187, 18.203]]}, "run_times": ["melt and quench of 2 cells with the learned potential PET-MAD, 64 runs (160 atoms): 2,158 to 6,108 s each on 4 vCPUs (AMD EPYC, Intel Xeon).", "r²SCAN relaxation, 128 runs (160 atoms): 242 to 1,417 s each on 16 vCPUs (AMD EPYC, Intel Xeon).", "HSE06 single point, 4 runs (160 atoms): 644 to 973 s each on 16 vCPUs (AMD EPYC, Intel Xeon)."]}